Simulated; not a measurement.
{"material": "amorphous SiO₂/largely crystalline HfO₂ with an oxide layer of 50% Rb and 50% Sr, at 10.9×10¹⁴ cations/cm²", "family": "thinner and thicker dipole layers between amorphous silica and largely crystalline hafnia", "design": {"dopant": "Rb", "codopant": "Sr", "share": 50, "cations": 12}, "added_cations_1e14_per_cm2": {"Rb": 5.44, "Sr": 5.44}, "method": "Learned potentials made this structure. NEP89 quenched the two films, and PET-MAD relaxed them, and then, with every mass set to 25 u, melted the middle of the stack at 5000 K, held it at 3200 K for 4.5 ps, cooled it to 1400 K in 9 ps and then to 100 K, and relaxed it. r²SCAN at 500 eV (PAW, Γ point, dipole correction) then relaxed it for up to 12 steps, towards 0.12 eV/Å. Atoms tagged 0 stayed where the potentials put them, and those tagged 2 moved as one body. The undoped stacks' and crystalline oxides' values were calculated beforehand in the DFT code, with the same PAW files. A threshold shift is the vacuum step of a blank, which is the same stack with a layer of HfO₂, less this stack's. The blank's layer has as many cations as this one. What HSE06 adds to the blank is taken from a blank with eight. No cell was tested for whether bonds still join the silica to the hafnia.", "check_against_measurements": "At this dose the method failed its check. With La, Al and Y, mean shifts from the blank were 0.37 V off, where predicting no shift gives 0.29, though the three came out in the measured order. From the stack with no layer, which wasn't the check's zero, they were 0.20 V off. The measured values were interpolated or scaled from other doses, and the other elements and quantities are unchecked at this one. No measured shift was compared for Rb. Measured with Sr alone, in other stacks: the most negative of five caps of unknown dose (Kirsch et al., Applied Physics Letters, 2008), whose shifts were 0.25 to 0.6 V in size (Sivasubramani et al., VLSI Symposium 2007).", "limits": "There is no silicon channel, gate metal or fixed charge, and the layer was put at the interface by hand. The potentials have no explicit long-range electrostatics. PET-MAD's energies favour large dipoles more than r²SCAN's do, so it probably exaggerates differences between layers. The slab's free faces can set its gap. The melt's height is fixed by an assumed volume for each oxide, which the added thickness mostly repeats.", "note": "This is one small glass. Its step scatters from glass to glass by 0.6 to 1.2 V, depending on the layer, so only the mean of many is a prediction. A state's shares are as the DFT code divides it among the atoms, and another division would give other shares.", "zero_of_the_shifts": "The blank only adds HfO₂ to HfO₂, which should shift nothing, yet its vacuum step lies 0.41 ± 0.05 V from that of the stack with no layer, for an unknown cause. So the zero of these shifts is unsure by about that much, and those from the blank were mostly more negative than the measured ones.", "threshold_shift_of_all_cells_V": {"mean": -2.36, "standard_error": 0.113, "cells": 120, "mean_from_the_stack_with_no_layer": -1.944}, "r2SCAN": {"vacuum_step_hafnia_less_silica_eV": -0.892, "slab_gap_eV": 3.593, "highest_filled_state_shares": {"O": 0.95, "Si": 0.01, "Hf": 0.0, "Rb": 0.02, "Sr": 0.02}, "lowest_empty_state_shares": {"O": 0.39, "Si": 0.0, "Hf": 0.6, "Rb": 0.0, "Sr": 0.0}, "threshold_shift_V": -0.517, "largest_force_left_eV_per_angstrom": 0.223, "dopants": {"Rb": {"effective_coordination_number": 5.28, "oxygen_bond_angstrom": 2.916, "share_of_its_oxygens_on_Si": 0.73, "share_of_its_oxygens_on_Hf": 0.32}, "Sr": {"effective_coordination_number": 5.11, "oxygen_bond_angstrom": 2.486, "share_of_its_oxygens_on_Si": 0.46, "share_of_its_oxygens_on_Hf": 0.57}}, "Si_O_Si_bridges": 41, "oxygens_on_one_Si": 14, "O_O_bonds": 0}, "structure_from_the_learned_potentials": {"cell_angstrom": [10.5, 10.5, 31.0], "elements": "O O Si O O O O O O O Si O O O Si Si O O Si Si O O Si Si O O Si O Si Si O Si Si Si Si Si O Si Si O Si O Si O O O O O Si O O O O O O Si O O O O O O O Si O O Si O O O O O Hf O O Hf O O O O O Hf Hf Hf O Hf O O O O Hf O O O Hf O O Hf Hf O O O O O O O Hf O O O Hf Hf Hf O O O O O O O O Hf O O O Hf Hf Hf O Hf O Hf O O Hf O O O O Hf Hf Hf O O Rb O O O Rb Rb Sr Rb Rb O O Sr Rb Sr Sr O O O Sr O Sr", "tags": "010111010010110100001001011111000111000000000101000011110111110111111000211212212211112222212211112211211212211121122121221121121222211211221221111111111111111111111", "positions_angstrom": [[8.918, 8.432, 8.507], [3.545, 1.322, 11.73], [9.775, 1.052, 7.273], [8.049, 10.092, 10.14], [8.412, 9.07, 13.592], [5.703, 10.472, 11.095], [4.837, 8.443, 8.105], [1.474, 4.144, 12.489], [6.283, 1.078, 8.721], [0.777, 1.049, 6.686], [8.334, 7.911, 12.415], [5.702, 6.305, 5.676], [10.319, 1.615, 11.362], [5.24, 6.612, 10.127], [7.134, 6.383, 6.549], [0.53, 1.01, 10.047], [3.78, 4.45, 5.422], [2.109, 9.531, 5.561], [1.842, 8.138, 6.402], [5.511, 2.351, 8.075], [9.219, 6.866, 13.333], [2.535, 3.349, 7.375], [4.111, 5.93, 6.072], [9.045, 4.816, 10.468], [6.579, 3.515, 7.852], [2.451, 6.319, 11.397], [8.856, 2.211, 11.974], [3.468, 3.928, 14.166], [1.929, 4.474, 14.139], [9.335, 9.182, 9.902], [4.159, 5.885, 7.696], [8.142, 3.76, 7.574], [2.794, 3.078, 8.944], [2.166, 1.577, 20.699], [1.534, 5.075, 11.138], [9.658, 8.171, 14.352], [8.94, 2.442, 6.974], [2.239, 0.499, 6.259], [9.228, 8.556, 6.916], [8.087, 7.658, 6.147], [5.133, 6.892, 8.539], [8.111, 5.044, 6.549], [3.501, 2.99, 6.111], [4.367, 2.756, 9.144], [4.866, 2.257, 6.601], [8.638, 1.828, 13.476], [2.849, 6.98, 5.753], [7.907, 5.951, 10.597], [3.508, 9.333, 8.434], [3.264, 0.193, 7.54], [6.653, 6.576, 8.091], [2.259, 8.384, 7.971], [9.337, 8.165, 11.156], [8.469, 5.006, 17.315], [1.006, 3.596, 15.158], [4.082, 10.363, 11.414], [0.204, 7.961, 6.459], [2.4, 4.216, 9.986], [7.534, 1.896, 10.998], [5.942, 5.122, 12.219], [6.789, 7.632, 12.053], [3.73, 9.329, 12.577], [8.663, 4.085, 9.085], [6.859, 0.656, 10.217], [3.421, 9.702, 9.995], [0.066, 5.388, 10.468], [6.424, 6.231, 11.219], [1.827, 1.787, 9.463], [8.969, 3.826, 11.734], [9.102, 10.183, 6.664], [2.8, 1.732, 5.328], [9.939, 0.973, 8.893], [10.325, 8.059, 25.245], [2.886, 8.765, 19.624], [1.771, 10.14, 16.642], [6.825, 2.812, 25.248], [1.506, 5.192, 22.012], [1.578, 4.105, 25.619], [3.325, 1.336, 23.858], [5.183, 5.24, 22.017], [10.323, 9.311, 23.662], [3.325, 2.81, 25.245], [4.597, 7.584, 19.15], [9.878, 8.715, 21.459], [3.334, 5.952, 19.943], [7.742, 3.648, 18.454], [8.575, 1.666, 25.672], [3.325, 6.587, 23.86], [6.826, 6.586, 23.859], [8.574, 9.355, 25.62], [8.575, 5.474, 24.147], [5.659, 9.412, 19.337], [10.326, 6.589, 23.856], [1.574, 1.664, 25.67], [3.117, 10.072, 17.933], [6.525, 2.438, 17.551], [10.319, 10.08, 20.155], [10.139, 4.072, 21.545], [3.325, 8.06, 25.247], [5.075, 1.664, 25.671], [4.662, 0.467, 17.101], [9.584, 7.788, 15.879], [10.324, 1.338, 23.859], [6.385, 6.676, 19.255], [9.932, 7.476, 19.895], [5.076, 6.914, 25.672], [1.187, 6.574, 19.813], [6.824, 9.31, 23.663], [10.324, 4.061, 23.665], [7.824, 7.971, 21.322], [6.396, 0.433, 18.078], [6.879, 6.117, 21.127], [6.826, 8.059, 25.246], [8.654, 5.442, 22.003], [9.254, 2.379, 18.681], [5.071, 4.105, 25.62], [8.572, 4.106, 25.622], [1.846, 6.046, 14.443], [6.825, 1.337, 23.86], [5.061, 0.165, 22.042], [8.577, 6.914, 25.672], [5.075, 0.224, 24.147], [8.519, 10.385, 22.001], [7.648, 9.888, 17.154], [3.325, 4.06, 23.662], [3.131, 9.027, 21.593], [6.546, 9.589, 21.242], [1.574, 0.225, 24.144], [2.141, 0.329, 21.795], [5.075, 5.475, 24.147], [5.074, 9.354, 25.62], [8.574, 0.225, 24.146], [6.825, 4.059, 23.664], [0.201, 4.822, 19.792], [3.34, 4.656, 21.476], [1.573, 9.355, 25.618], [0.539, 8.878, 13.986], [7.206, 0.822, 20.022], [3.325, 9.309, 23.662], [10.325, 2.81, 25.248], [9.259, 1.222, 20.366], [1.574, 5.475, 24.147], [1.574, 6.914, 25.672], [1.406, 8.0, 21.654], [9.747, 0.689, 16.027], [2.53, 1.07, 19.224], [8.735, 2.678, 21.621], [6.981, 4.311, 20.156], [8.283, 4.491, 14.397], [3.896, 3.082, 16.704], [8.418, 7.584, 17.909], [1.699, 1.119, 13.794], [4.438, 6.893, 13.811], [3.97, 8.146, 17.382], [3.323, 2.758, 21.003], [1.688, 7.796, 15.993], [6.303, 0.221, 14.181], [4.171, 3.58, 11.935], [0.308, 4.402, 17.3], [0.391, 9.823, 10.2], [0.689, 2.273, 20.893], [4.954, 8.014, 21.34], [1.594, 8.344, 11.903], [1.281, 6.479, 17.92], [6.257, 2.572, 21.692]]}, "structure_after_r2SCAN": {"cell_angstrom": [10.5, 10.5, 31.0], "elements": "O O Si O O O O O O O Si O O O Si Si O O Si Si O O Si Si O O Si O Si Si O Si Si Si Si Si O Si Si O Si O Si O O O O O Si O O O O O O Si O O O O O O O Si O O Si O O O O O Hf O O Hf O O O O O Hf Hf Hf O Hf O O O O Hf O O O Hf O O Hf Hf O O O O O O O Hf O O O Hf Hf Hf O O O O O O O O Hf O O O Hf Hf Hf O Hf O Hf O O Hf O O O O Hf Hf Hf O O Rb O O O Rb Rb Sr Rb Rb O O Sr Rb Sr Sr O O O Sr O Sr", "tags": "010111010010110100001001011111000111000000000101000011110111110111111000211212212211112222212211112211211212211121122121221121121222211211221221111111111111111111111", "positions_angstrom": [[8.918, 8.432, 8.507], [3.532, 1.425, 11.751], [9.775, 1.052, 7.273], [8.025, 10.103, 10.134], [8.254, 9.402, 13.438], [5.707, 10.588, 11.138], [4.837, 8.443, 8.105], [1.447, 4.665, 12.374], [6.283, 1.078, 8.721], [0.777, 1.049, 6.686], [8.289, 8.081, 12.448], [5.702, 6.305, 5.676], [10.325, 1.712, 11.328], [5.243, 6.631, 10.132], [7.134, 6.383, 6.549], [0.526, 1.028, 10.046], [3.78, 4.45, 5.422], [2.109, 9.531, 5.561], [1.842, 8.138, 6.402], [5.511, 2.351, 8.075], [9.224, 7.256, 13.534], [2.535, 3.349, 7.375], [4.111, 5.93, 6.072], [9.047, 4.91, 10.395], [6.579, 3.515, 7.852], [2.434, 6.612, 10.885], [8.884, 2.338, 11.934], [3.318, 4.533, 14.132], [1.816, 5.144, 13.984], [9.318, 9.192, 9.908], [4.159, 5.885, 7.696], [8.142, 3.76, 7.574], [2.794, 3.078, 8.944], [1.986, 2.804, 20.355], [1.532, 5.341, 10.877], [9.596, 8.778, 14.289], [8.94, 2.442, 6.974], [2.239, 0.499, 6.259], [9.228, 8.556, 6.916], [8.087, 7.658, 6.147], [5.133, 6.892, 8.539], [8.111, 5.044, 6.549], [3.501, 2.99, 6.111], [4.367, 2.756, 9.144], [4.866, 2.257, 6.601], [8.682, 2.056, 13.459], [2.849, 6.98, 5.753], [7.87, 5.989, 10.553], [3.508, 9.333, 8.434], [3.264, 0.193, 7.54], [6.653, 6.576, 8.091], [2.259, 8.384, 7.971], [9.284, 8.171, 11.161], [8.095, 6.239, 16.951], [0.754, 4.445, 14.993], [4.08, 10.46, 11.432], [0.204, 7.961, 6.459], [2.375, 4.235, 9.954], [7.587, 1.957, 10.965], [5.93, 5.147, 12.225], [6.787, 7.622, 12.1], [3.755, 9.423, 12.609], [8.663, 4.085, 9.085], [6.871, 0.705, 10.227], [3.461, 9.774, 9.992], [0.031, 5.534, 10.252], [6.416, 6.256, 11.219], [1.829, 1.794, 9.461], [9.034, 3.951, 11.685], [9.102, 10.183, 6.664], [2.8, 1.732, 5.328], [9.939, 0.973, 8.893], [10.151, 9.314, 24.94], [2.779, 10.003, 19.336], [1.704, 11.136, 16.29], [6.651, 4.066, 24.943], [1.324, 6.422, 21.674], [1.404, 5.359, 25.315], [3.151, 2.591, 23.553], [5.002, 6.468, 21.728], [10.149, 10.565, 23.357], [3.151, 4.065, 24.941], [4.448, 8.777, 18.9], [9.732, 9.952, 21.121], [3.189, 7.179, 19.698], [7.578, 4.884, 18.191], [8.401, 2.92, 25.367], [3.151, 7.842, 23.555], [6.652, 7.841, 23.555], [8.399, 10.609, 25.315], [8.401, 6.729, 23.842], [5.557, 10.604, 19.042], [10.152, 7.843, 23.551], [1.4, 2.918, 25.365], [2.995, 11.23, 17.637], [6.306, 3.687, 17.354], [10.168, 11.345, 19.857], [9.967, 5.334, 21.209], [3.151, 9.315, 24.942], [4.9, 2.919, 25.366], [4.517, 1.679, 16.843], [9.642, 8.564, 15.856], [10.15, 2.592, 23.554], [6.21, 7.866, 19.0], [9.822, 8.753, 19.525], [4.902, 8.169, 25.367], [1.039, 7.766, 19.499], [6.65, 10.564, 23.358], [10.15, 5.316, 23.36], [7.68, 9.212, 20.966], [6.251, 1.663, 17.809], [6.714, 7.345, 20.874], [6.652, 9.314, 24.942], [8.505, 6.712, 21.709], [9.03, 3.555, 18.409], [4.897, 5.36, 25.316], [8.397, 5.361, 25.317], [1.813, 6.763, 14.187], [6.651, 2.592, 23.555], [4.894, 1.415, 21.741], [8.403, 8.168, 25.367], [4.901, 1.478, 23.842], [8.359, 11.615, 21.71], [7.482, 11.115, 16.839], [3.151, 5.315, 23.357], [2.972, 10.268, 21.302], [6.393, 10.826, 20.964], [1.4, 1.479, 23.84], [1.988, 1.578, 21.471], [4.901, 6.729, 23.843], [4.9, 10.609, 25.315], [8.399, 1.48, 23.842], [6.65, 5.314, 23.359], [-0.073, 6.088, 19.415], [3.166, 5.861, 21.195], [1.399, 10.609, 25.313], [0.404, 9.504, 13.756], [7.028, 2.046, 19.761], [3.151, 10.563, 23.358], [10.151, 4.065, 24.943], [9.085, 2.471, 20.107], [1.4, 6.729, 23.843], [1.4, 8.169, 25.367], [1.249, 9.232, 21.339], [9.82, 1.928, 16.168], [2.336, 2.267, 18.881], [8.582, 3.925, 21.363], [6.848, 5.555, 19.906], [8.004, 4.705, 14.218], [3.525, 4.277, 16.887], [8.134, 8.858, 17.696], [1.434, 1.743, 13.654], [4.655, 7.121, 13.947], [3.936, 9.332, 17.093], [3.149, 3.984, 20.644], [1.919, 8.84, 15.611], [6.258, 0.69, 14.164], [4.036, 3.75, 11.993], [-0.048, 6.16, 16.55], [0.366, 9.85, 10.239], [0.53, 3.526, 20.569], [4.803, 9.256, 21.074], [1.628, 8.436, 11.986], [1.39, 7.715, 17.636], [6.094, 3.808, 21.393]]}, "run_times": ["melt and quench of 2 cells with the learned potential PET-MAD, 64 runs (165 atoms): 2,137 to 5,387 s each on 4 vCPUs (AMD EPYC, Intel Xeon).", "r²SCAN relaxation, 121 runs (165 atoms): 129 to 1,321 s each on 16 vCPUs (AMD EPYC, Intel Xeon).", "HSE06 single point, 4 runs (165 atoms): 450 to 978 s each on 16 vCPUs (AMD EPYC, Intel Xeon)."]}